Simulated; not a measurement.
{"formula": "AgNiF5", "space_group": "C2/c", "property": "effective masses", "method": {"name": "r²SCAN+U without spin–orbit coupling or phonons, as the bare bands' conductivity masses, averaged over each edge's carriers at 300 K", "program": "The DFT code and BoltzTraP2 26.3.1"}, "notes": ["A carrier's mass is the harmonic mean over directions.", "The distance to the next band is the least at one k-point, among the states within 0.1 eV of the edge.", "Spin–orbit coupling splits a degenerate valence top, and can make the holes' density-of-states mass lighter.", "The moments are held in their order, which a real crystal may have lost at 300 K. Another order, even of nearly the same energy, can halve or double a heavy mass.", "Values are capped at 50 mₑ. A heavier mass is only rough, and the interpolation's noise can make it far too light.", "These masses can depend strongly on the U, and with the same U two codes differed by a quarter in one of our tests. Real carriers in such a crystal may hop as small polarons, which are left out.", "The remaining notes are on the crystal's structure and ground state.", "A non-collinear magnetic order, of which none was calculated, may be lower.", "In our tests on five chlorides and bromides, the gap in r²SCAN with a U was up to 1.5 eV too narrow. We have tested no fluoride, whose gap may be several eV too narrow.", "r²SCAN+U can choose the wrong magnetic order, or give one to a crystal that really has none."], "caution": "Some of these results are doubtful; see the notes after them.", "values": {"electron_mass_mₑ": 5.1, "electron_masses_by_direction_mₑ": {"along b": 2.5, "at 13° from a": 6.1, "at 13° from the normal to the ab plane": "over 50"}, "electron_density_of_states_mass_mₑ": 13, "effective_density_of_conduction_states_at_300_K_per_cm3": 1.2e+21, "distance_to_the_next_conduction_band_of_its_spin_eV": 0.0, "hole_mass_mₑ": 3.3, "hole_masses_by_direction_mₑ": {"along c": 1.8, "along b": 3.0, "normal to the bc plane": "over 50"}, "hole_density_of_states_mass_mₑ": 8.7, "effective_density_of_valence_states_at_300_K_per_cm3": 6.5e+20, "distance_to_the_next_valence_band_of_its_spin_eV": 0.0}, "structure": {"cell": {"a": 7.083, "b": 7.5, "c": 7.498, "beta": 112.05}, "sites": [["Ag", "4a", 0, 0, 0], ["Ni", "4b", 0, 0.5, 0], ["F", "4e", 0, 0.4412, 0.25], ["F", "8f", 0.0374, 0.2483, 0.9493], ["F", "8f", 0.1996, 0.0503, 0.3827]], "relaxed_in": "r²SCAN+U (U = 2.4 eV on Ni)", "starting_structure": "a calculated one, made by putting other elements into a structure from the Materials Project or the Crystallography Open Database and relaxing it with the learned potential PET-OMat"}, "ground_state": {"method": "r²SCAN+U", "program": "dft", "energy_above_hull_meV_per_atom": 19, "magnetic_order": "antiferromagnetic"}, "notes_on_the_results": {"notes": ["Electrons: 2.50 mₑ along b, 6.06 at 13° from a and 51 at 13° from the normal to the ab plane, with a harmonic mean of 5.14. Their density-of-states mass, with all bands and valleys, is 12.9 mₑ. Two bands of one spin meet at the edge.", "Holes: 1.80 mₑ along c, 3.04 along b and 55 normal to the bc plane, with a harmonic mean of 3.33. Their density-of-states mass, with all bands and valleys, is 8.73 mₑ. Two bands of one spin meet at the edge.", "The gap of these bands, 0.76 eV, is well under HSE06's, 1.48, but HSE06 can overstate the gaps of such compounds, so either may be the nearer.", "The magnetic cell is twice as large as the crystal's primitive cell. That folds the bands, so the next band can be the same one, brought from another wavevector."], "on_the_method": {"known_error": "We have no test on magnets or on bands as narrow as its electrons' and holes', whose masses depend strongly on the functional and the U, and whose real carriers often hop as small polarons."}}, "run_times": {"this_property": ["r²SCAN+U single point with band energies, 10 runs (28 atoms, 120 k-points, spin-polarised): from 22 s (bands at 2 k-points) to 1.7 min (bands at 260 k-points) on 16 vCPUs (AMD EPYC), summing to 10 min.", "BoltzTraP2, band interpolation and Boltzmann transport (28 atoms, 20 bands, 781 irreducible k-points): 34 s on 4 vCPUs (AMD EPYC).", "Together these used 2.7 vCPU-hours."]}}